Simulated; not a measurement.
{"formula": "Dy3TaO7", "space_group": "C222_1", "property": "infrared spectrum", "method": {"name": "r²SCAN, from the harmonic vibrations at Γ and the Born charges", "program": "our DFT code", "known_error": "In our tests of r²SCAN on 200 measured infrared and Raman lines of 41 crystals, half of the frequencies were within 1.6% and nine in ten within 7%, soft ones worst, but no intensity was compared with a measurement; none of those tests used our PAW files with 4f in the core."}, "notes": ["By symmetry, the optical modes are 14A, seen in Raman spectra alone; and 18B1 + 15B2 + 16B3, seen in both Raman and infrared spectra.", "Only a few kinds of bond are examined in naming a mode's motion, so it may also stretch others.", "The lines are at their harmonic, transverse frequencies. Stability away from Γ wasn't calculated. Intensities are areas, averaged over directions and for a mole of the formula as it's written. A relative one has the largest as 100, and is null where symmetry forbids the line. Brackets give the direction of the field that is absorbed. Only the main shares of the kinetic energy are given.", "The values leave out spin–orbit coupling.", "The remaining notes are on the crystal's structure and ground state.", "Dy is calculated as trivalent, with its 4f electrons held in the core, so their moment and levels are left out. Its PAW file is pslibrary's, regenerated with an added f projector that was set by agreement with VASP.", "The gap in r²SCAN is usually too narrow, but the 4f levels that are left out, above all Pr's and Tb's, can really lie inside a wide gap, and make the real one narrower still.", "The ground state's values with spin–orbit coupling are our DFT code's without it, plus the changes that VASP finds in r²SCAN, since our DFT code can't add it with our PAW files that hold 4f electrons in the core."], "values": {"infrared_active_lines": 49, "strongest_line_cm-1": 291, "its_intensity_km_per_mol": 1442, "total_intensity_km_per_mol": 11542, "highest_polar_longitudinal_frequency_cm-1": 893, "lines": [{"frequency_cm-1": 72, "symmetry": "B1 (∥ c)", "relative_intensity": 0, "raman_active": true, "kinetic_energy": "Dy 77%"}, {"frequency_cm-1": 81, "symmetry": "A", "relative_intensity": null, "raman_active": true, "kinetic_energy": "Dy 91%"}, {"frequency_cm-1": 83, "symmetry": "B2 (∥ b)", "relative_intensity": 0, "raman_active": true, "kinetic_energy": "Dy 69%, Ta 23%"}, {"frequency_cm-1": 86, "symmetry": "B3 (∥ a)", "relative_intensity": 0, "raman_active": true, "kinetic_energy": "Dy 87%"}, {"frequency_cm-1": 92, "symmetry": "B1 (∥ c)", "relative_intensity": 2, "raman_active": true, "kinetic_energy": "Ta 52%, Dy 32%, O 16%"}, {"frequency_cm-1": 94, "symmetry": "A", "relative_intensity": null, "raman_active": true, "kinetic_energy": "Dy 78%, Ta 19%"}, {"frequency_cm-1": 102, "symmetry": "B1 (∥ c)", "relative_intensity": 0, "raman_active": true, "kinetic_energy": "Dy 90%"}, {"frequency_cm-1": 120, "symmetry": "B3 (∥ a)", "relative_intensity": 9, "raman_active": true, "kinetic_energy": "Dy 86%"}, {"frequency_cm-1": 124, "symmetry": "B1 (∥ c)", "relative_intensity": 0, "raman_active": true, "kinetic_energy": "Dy 91%"}, {"frequency_cm-1": 124, "symmetry": "B2 (∥ b)", "relative_intensity": 8, "raman_active": true, "kinetic_energy": "O 50%, Dy 47%"}, {"frequency_cm-1": 129, "symmetry": "B1 (∥ c)", "relative_intensity": 0, "raman_active": true, "kinetic_energy": "Dy 72%, O 18%"}, {"frequency_cm-1": 134, "symmetry": "A", "relative_intensity": null, "raman_active": true, "kinetic_energy": "Dy 97%"}, {"frequency_cm-1": 138, "symmetry": "B1 (∥ c)", "relative_intensity": 1, "raman_active": true, "kinetic_energy": "Dy 40%, Ta 34%, O 26%"}, {"frequency_cm-1": 150, "symmetry": "A", "relative_intensity": null, "raman_active": true, "kinetic_energy": "Ta 55%, Dy 23%, O 22%"}, {"frequency_cm-1": 158, "symmetry": "B1 (∥ c)", "relative_intensity": 2, "raman_active": true, "kinetic_energy": "Ta 49%, O 36%"}, {"frequency_cm-1": 162, "symmetry": "B2 (∥ b)", "relative_intensity": 9, "raman_active": true, "kinetic_energy": "Dy 92%"}, {"frequency_cm-1": 166, "symmetry": "B3 (∥ a)", "relative_intensity": 25, "raman_active": true, "kinetic_energy": "Dy 51%, Ta 26%, O 23%"}, {"frequency_cm-1": 174, "symmetry": "B3 (∥ a)", "relative_intensity": 4, "raman_active": true, "kinetic_energy": "Dy 86%"}, {"frequency_cm-1": 177, "symmetry": "B2 (∥ b)", "relative_intensity": 0, "raman_active": true, "kinetic_energy": "Dy 74%, O 23%"}, {"frequency_cm-1": 180, "symmetry": "A", "relative_intensity": null, "raman_active": true, "kinetic_energy": "Dy 95%"}, {"frequency_cm-1": 197, "symmetry": "B2 (∥ b)", "relative_intensity": 12, "raman_active": true, "kinetic_energy": "Dy 55%, Ta 25%, O 20%"}, {"frequency_cm-1": 202, "symmetry": "B2 (∥ b)", "relative_intensity": 10, "raman_active": true, "kinetic_energy": "Ta 71%, O 22%"}, {"frequency_cm-1": 227, "symmetry": "B2 (∥ b)", "relative_intensity": 2, "raman_active": true, "kinetic_energy": "Dy 73%, O 19%"}, {"frequency_cm-1": 239, "symmetry": "B1 (∥ c)", "relative_intensity": 74, "raman_active": true, "kinetic_energy": "O 91%"}, {"frequency_cm-1": 251, "symmetry": "B1 (∥ c)", "relative_intensity": 69, "raman_active": true, "kinetic_energy": "O 93%"}, {"frequency_cm-1": 259, "symmetry": "B3 (∥ a)", "relative_intensity": 10, "raman_active": true, "kinetic_energy": "O 88%"}, {"frequency_cm-1": 276, "symmetry": "A", "relative_intensity": null, "raman_active": true, "kinetic_energy": "O 87%"}, {"frequency_cm-1": 287, "symmetry": "B1 (∥ c)", "relative_intensity": 31, "raman_active": true, "kinetic_energy": "O 97%"}, {"frequency_cm-1": 289, "symmetry": "B2 (∥ b)", "relative_intensity": 24, "raman_active": true, "kinetic_energy": "O 93%"}, {"frequency_cm-1": 291, "symmetry": "B2 (∥ b)", "relative_intensity": 100, "raman_active": true, "kinetic_energy": "O 88%"}, {"frequency_cm-1": 305, "symmetry": "B1 (∥ c)", "relative_intensity": 0, "raman_active": true, "kinetic_energy": "O 95%"}, {"frequency_cm-1": 307, "symmetry": "B3 (∥ a)", "relative_intensity": 15, "raman_active": true, "kinetic_energy": "O 88%"}, {"frequency_cm-1": 310, "symmetry": "A", "relative_intensity": null, "raman_active": true, "kinetic_energy": "O 87%"}, {"frequency_cm-1": 315, "symmetry": "A", "relative_intensity": null, "raman_active": true, "kinetic_energy": "O 95%"}, {"frequency_cm-1": 317, "symmetry": "B3 (∥ a)", "relative_intensity": 74, "raman_active": true, "kinetic_energy": "O 88%"}, {"frequency_cm-1": 331, "symmetry": "A", "relative_intensity": null, "raman_active": true, "kinetic_energy": "O 94%"}, {"frequency_cm-1": 344, "symmetry": "B3 (∥ a)", "relative_intensity": 71, "raman_active": true, "kinetic_energy": "O 93%"}, {"frequency_cm-1": 361, "symmetry": "B1 (∥ c)", "relative_intensity": 7, "raman_active": true, "kinetic_energy": "O 97%"}, {"frequency_cm-1": 366, "symmetry": "B3 (∥ a)", "relative_intensity": 3, "raman_active": true, "kinetic_energy": "O 100%"}, {"frequency_cm-1": 381, "symmetry": "B2 (∥ b)", "relative_intensity": 47, "raman_active": true, "kinetic_energy": "O 70%, Ta 27%"}, {"frequency_cm-1": 383, "symmetry": "B2 (∥ b)", "relative_intensity": 5, "raman_active": true, "kinetic_energy": "O 98%"}, {"frequency_cm-1": 398, "symmetry": "B3 (∥ a)", "relative_intensity": 2, "raman_active": true, "kinetic_energy": "O 99%"}, {"frequency_cm-1": 402, "symmetry": "B1 (∥ c)", "relative_intensity": 0, "raman_active": true, "kinetic_energy": "O 98%"}, {"frequency_cm-1": 408, "symmetry": "B2 (∥ b)", "relative_intensity": 6, "raman_active": true, "kinetic_energy": "O 97%"}, {"frequency_cm-1": 427, "symmetry": "A", "relative_intensity": null, "raman_active": true, "kinetic_energy": "O 99%"}, {"frequency_cm-1": 434, "symmetry": "B3 (∥ a)", "relative_intensity": 10, "raman_active": true, "kinetic_energy": "O 94%"}, {"frequency_cm-1": 453, "symmetry": "A", "relative_intensity": null, "raman_active": true, "kinetic_energy": "O 100%"}, {"frequency_cm-1": 470, "symmetry": "B1 (∥ c)", "relative_intensity": 11, "raman_active": true, "kinetic_energy": "O 99%"}, {"frequency_cm-1": 475, "symmetry": "B2 (∥ b)", "relative_intensity": 4, "raman_active": true, "kinetic_energy": "O 98%"}, {"frequency_cm-1": 487, "symmetry": "B1 (∥ c)", "relative_intensity": 6, "raman_active": true, "kinetic_energy": "O 100%"}, {"frequency_cm-1": 493, "symmetry": "B3 (∥ a)", "relative_intensity": 14, "raman_active": true, "kinetic_energy": "O 99%"}, {"frequency_cm-1": 514, "symmetry": "B3 (∥ a)", "relative_intensity": 7, "raman_active": true, "kinetic_energy": "O 99%"}, {"frequency_cm-1": 522, "symmetry": "B1 (∥ c)", "relative_intensity": 20, "raman_active": true, "kinetic_energy": "O 97%", "motion": "stretches Ta–O"}, {"frequency_cm-1": 542, "symmetry": "A", "relative_intensity": null, "raman_active": true, "kinetic_energy": "O 99%"}, {"frequency_cm-1": 564, "symmetry": "A", "relative_intensity": null, "raman_active": true, "kinetic_energy": "O 98%", "motion": "stretches Ta–O"}, {"frequency_cm-1": 579, "symmetry": "B2 (∥ b)", "relative_intensity": 18, "raman_active": true, "kinetic_energy": "O 97%"}, {"frequency_cm-1": 617, "symmetry": "B3 (∥ a)", "relative_intensity": 16, "raman_active": true, "kinetic_energy": "O 99%"}, {"frequency_cm-1": 664, "symmetry": "B2 (∥ b)", "relative_intensity": 28, "raman_active": true, "kinetic_energy": "O 98%", "motion": "stretches Ta–O"}, {"frequency_cm-1": 673, "symmetry": "B1 (∥ c)", "relative_intensity": 31, "raman_active": true, "kinetic_energy": "O 99%", "motion": "stretches Ta–O"}, {"frequency_cm-1": 685, "symmetry": "B3 (∥ a)", "relative_intensity": 9, "raman_active": true, "kinetic_energy": "O 99%", "motion": "stretches Ta–O"}, {"frequency_cm-1": 716, "symmetry": "B1 (∥ c)", "relative_intensity": 0, "raman_active": true, "kinetic_energy": "O 99%", "motion": "stretches Ta–O"}, {"frequency_cm-1": 795, "symmetry": "A", "relative_intensity": null, "raman_active": true, "kinetic_energy": "O 100%", "motion": "stretches Ta–O"}, {"frequency_cm-1": 892, "symmetry": "B3 (∥ a)", "relative_intensity": 0, "raman_active": true, "kinetic_energy": "O 100%", "motion": "stretches Ta–O"}]}, "structure": {"cell": {"a": 7.511, "b": 10.474, "c": 7.414}, "sites": [["Dy", "4a", 0.0349, 0, 0], ["Dy", "8c", 0.2322, 0.2681, 0.7589], ["Ta", "4a", 0.5019, 0, 0], ["O", "4b", 0, 0.1292, 0.25], ["O", "4b", 0, 0.5685, 0.25], ["O", "4b", 0, 0.861, 0.25], ["O", "8c", 0.1791, 0.3714, 0.0441], ["O", "8c", 0.2054, 0.3773, 0.4759]], "relaxed_in": "r²SCAN", "starting_structure": "a calculated one from the Materials Project"}, "ground_state": {"method": "r²SCAN", "program": "our DFT code", "energy_above_hull_meV_per_atom": 0, "magnetic_order_without_4f_moments": "none"}, "notes_on_the_results": {"notes": ["The Born charges, as means over directions and each element's atoms, are 3.94 for Dy, 6.66 for Ta and −2.64 for O. A line's dipole needn't follow from the mean Born charges, since their principal values run from −4.56 to −1.46 for O."]}, "run_times": {"this_property": ["Our DFT code, r²SCAN DFPT Γ-point phonons, permittivity and Born charges with their ground state (22 atoms, 36 k-points, 144-point k-mesh for the field's response in a reduced basis): 8.7 min on 16 vCPUs (AMD EPYC)."]}}